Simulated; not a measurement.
{"formula": "Rb3MnO3", "space_group": "P2_1/c", "property": "Bader charges", "method": {"name": "r²SCAN+U (U = 1.7 eV on Mn), with Bader's analysis of the density", "program": "our DFT code", "known_error": "In our tests on over 100 crystals, our DFT code's and VASP's mean charges of an element differed by 0.01 e in the median, and by about 0.3 e at most, in perchlorates, where our DFT code's match a calculation with all the electrons."}, "notes": ["A Bader charge is not an oxidation state: in a salt it's usually smaller, and in an alloy it also counts how the atoms share the space.", "Our own script averages the atoms' charges, and gives any maximum of the density on a bond between two like atoms of a non-metal or metalloid to those atoms.", "The remaining notes are on the crystal's structure and ground state.", "In our tests on oxides, the gap in r²SCAN with a U missed measured ones by 0.5 eV on average, and was about as often too wide as too narrow.", "r²SCAN+U can choose the wrong magnetic order, or give one to a crystal that really has none."], "structure": {"cell": {"a": 6.911, "b": 11.839, "c": 7.042, "beta": 98.7}, "sites": [["Rb", "4e", 0.0083, 0.2251, 0.0717], ["Rb", "4e", 0.3432, 0.512, 0.6436], ["Rb", "4e", 0.469, 0.2094, 0.4967], ["Mn", "4e", 0.156, 0.5035, 0.1552], ["O", "4e", 0.1031, 0.0713, 0.4062], ["O", "4e", 0.2693, 0.1164, 0.802], ["O", "4e", 0.2998, 0.6246, 0.2711]], "relaxed_in": "r²SCAN+U (U = 1.7 eV on Mn)", "starting_structure": "a calculated one from the Materials Project"}, "values": {"mean_charges_e": {"Rb": 0.81, "Mn": 1.6, "O": -1.35}, "mean_basin_volumes_Å3": {"Rb": 25.7, "Mn": 12.3, "O": 17.6}}, "ground_state": {"method": "r²SCAN+U", "program": "our DFT code", "energy_above_hull_meV_per_atom": 0, "magnetic_order": "antiferromagnetic"}, "run_times": {"this_property": ["Our DFT code, r²SCAN+U single point with Bader charges (28 atoms, 72 k-points, spin-polarised): 99 s on 16 vCPUs (AMD EPYC)."]}}